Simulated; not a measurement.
{"formula": "SnS", "space_group": "Pnma", "property": "sound speeds, the Debye temperature, and rough estimates of the thermal conductivity", "method": {"name": "Christoffel's equation for sound, starting from the crystal as relaxed in RPBE", "program": "dft", "run_in": "RPBE", "by_quantity": ["Debye temperature, longitudinal speed of sound, transverse speed of sound: RPBE, from the elastic constants"], "in_general": "The elastic constants, from strained cells in the ground state's own method, give the speeds and the Debye temperature. Cahill's model gives the conductivity of a glass, and Slack's formula a rough one for the crystal, with no scattering calculated and the anharmonicity guessed from Poisson's ratio. In our test on 51 measured crystals, with r²SCAN's elastic constants, Slack's was typically off by a factor of 2.6, either way. The ground state's own program gives the stresses. Our own scripts fit the elastic constants to them, and apply the published formulas.", "caveats": ["RPBE has no long-range dispersion forces, so any speed that rests on contacts between neutral layers, chains or molecules is unsure."]}, "notes": ["RPBE has no long-range dispersion forces, so any speed that rests on contacts between neutral layers, chains or molecules is unsure."], "caution": "Some of these results are doubtful; see the notes after them.", "values": {"longitudinal_sound_speed_of_a_polycrystal_in_km/s": 1.98, "shear_sound_speed_of_a_polycrystal_in_km/s": 1.3, "Debye_mean_of_the_sound_speeds_in_km/s": 1.27, "highest_sound_speed_in_any_direction_in_km/s": 3.47, "lowest_sound_speed_in_any_direction_in_km/s": 0.72, "acoustic_impedance_of_a_polycrystal_in_MRayl": 8.5, "Debye_temperature_from_the_elastic_constants_in_K": 123, "least_lattice_thermal_conductivity_at_300_K_by_Cahill's_model_in_W/(m_K)": 0.27, "lattice_thermal_conductivity_at_300_K_by_Slack's_formula_in_W/(m_K)": 1.1}, "structure": {"cell": {"a": 12.23, "b": 4.024, "c": 4.729}, "sites": [["Sn", "4c", 0.1308, 0.25, 0.1403], ["S", "4c", 0.3417, 0.25, 0.0103]], "relaxed_in": "RPBE", "starting_structure": "a measured one from the Crystallography Open Database"}, "notes_on_the_results": {"notes": ["Sound, from the elastic constants by the DFT code's RPBE: in a polycrystal 1.98 km/s lengthwise and 1.30 in shear, from a bulk modulus of 7.2 GPa, a shear modulus of 7.2 GPa and a density of 4.30 g/cm³. Its acoustic impedance is 8.5 MRayl.", "The three waves' speeds in km/s are 1.33, 1.31 and 0.88 along a; 3.47, 2.02 and 1.33 along b; 2.02, 1.68 and 1.31 along c. Over all directions they range from 0.72 to 3.47.", "Debye temperature: 123 K, from a mean speed of 1.27 km/s, which is over the single crystal's directions and weights the slowest waves most.", "Cahill's model gives 0.27 W/(m K) at 300 K for the conductivity that its lattice would have as a glass, which is roughly the least that it could have.", "Slack's formula gives 1.1 W/(m K) at 300 K, for 8 atoms in the primitive cell and a Grüneisen parameter of 1.04, which is only guessed from Poisson's ratio, 0.12. No scattering of phonons was calculated."], "on_the_method": {"caveats": ["Its layers, chains or molecules are all but unbound in this functional, so its volume probably depends on where the relaxation stopped."]}}, "run_times": {"this_calculation": ["RPBE relaxation in a fixed cell for the elastic constants, 7 runs (8 atoms, 72 k-points): from 7 s (1 step) to 47 s (6 steps) on 4 vCPUs (AMD EPYC), summing to 4.1 min."]}}